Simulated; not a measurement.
{"formula": "Ca2Ni4RhGe3", "space_group": "P-4m2", "property": "orbital make-up of the electronic states", "method": {"name": "r²SCAN, with Löwdin's projections of the states", "program": "our DFT code", "known_error": "In our tests on 61 crystals, our DFT code and VASP agreed within 0.05 eV on a centre and 1 point on a share nine times in ten, but another choice of orbitals often changes a share by 10 to 60% of itself, and typically moves a centre by 0.1 eV, or by 0.3 for an early metal's d and 0.7 for a metal's p."}, "notes": ["Our DFT code projects the states on free atoms' orbitals, made orthogonal by Löwdin's method, and our own script averages over energy, so counts and shares are approximate.", "A shell's centre is the mean energy of the middle 80% of its filled states, over all its element's atoms, and its marks are the means around their 10% and 90% points. Its count includes its share of the bonds, so a formally empty shell has one too.", "Energies are from the Fermi level, and states are counted down to −12 eV, or −17 for Ge 4s and Ge 4p. A shell may have gaps between its marks, so its centre is a mean and needn't be a level. Weight in a distant band can pull a mark far out, and the centre too.", "Densities of states are of both spins, and are converged to about 5%, except beside narrow peaks and in dips. Those at the Fermi level are averaged over about 0.1 eV, so beside a steep edge they take in its tail.", "The rest of the states lies in shells that aren't named, such as most elements' outer s, or in no orbital, as between the atoms. Most metals' empty p shells aren't projected on, so their neighbours' counts and shares take in part of that weight.", "The empty d shell of Ca is projected on for the shares, and not for the counts.", "The d shell of Ca is wide enough to take in part of the neighbours' states, so its weight at the Fermi level can be too high."], "caution": "The crystal's structure or ground state is in some doubt; see the notes after the results.", "values": {"filled_shells": {"Ni 3d": {"electrons_per_atom": 8.9, "centre_eV": -2.1, "lower_mark_eV": -3.5, "upper_mark_eV": -0.9}, "Rh 4d": {"electrons_per_atom": 8.5, "centre_eV": -2.64, "lower_mark_eV": -4.4, "upper_mark_eV": -0.5}, "Ge 4s": {"electrons_per_atom": 1.6, "centre_eV": -9.21, "lower_mark_eV": -10.3, "upper_mark_eV": -4.7}, "Ge 4p": {"electrons_per_atom": 3.3, "centre_eV": -3.45, "lower_mark_eV": -5.2, "upper_mark_eV": -0.9}}, "states_at_the_fermi_level_per_eV_per_atom": 0.8, "mean_states_per_eV_per_atom_in_ranges_from_the_fermi_level": {"−1.5 to 0 eV": 0.91, "−0.3 to 0 eV": 0.75, "0 to 0.3 eV": 0.75, "0 to 1.5 eV": 0.51}, "shares_at_the_fermi_level_percent": {"Ni 3d": 45, "Ge 4p": 19, "Rh 4d": 18, "Ca 3d": 9, "Ge 4s": 2, "the rest": 6}, "states_at_the_fermi_level_per_eV_per_atom_of_its_element": {"Ca 3d": 0.36, "Ni 3d": 0.9, "Rh 4d": 1.46, "Ge 4s": 0.063, "Ge 4p": 0.51}}, "structure": {"cell": {"a": 4.003, "c": 9.958}, "sites": [["Ca", "2g", 0, 0.5, 0.2501], ["Ni", "1a", 0, 0, 0], ["Ni", "1b", 0.5, 0.5, 0], ["Ni", "2g", 0, 0.5, 0.6381], ["Rh", "1c", 0.5, 0.5, 0.5], ["Ge", "1d", 0, 0, 0.5], ["Ge", "2g", 0, 0.5, 0.8735]], "relaxed_in": "r²SCAN", "starting_structure": "a calculated one from the Alexandria database"}, "ground_state": {"method": "r²SCAN", "program": "our DFT code", "energy_above_hull_meV_per_atom": 89, "magnetic_order": "ferromagnetic", "kind_of_order_is_decided_in_this_method": false}, "notes_on_the_results": {"notes": ["Within 1.5 eV of the Fermi level the density of states, per eV and atom and averaged over about 0.1 eV, is highest (1.69) at the lower end of that range. Within 1.5 eV of the Fermi level it is lowest (0.38) at +0.95 eV.", "The remaining notes are on the crystal's structure and ground state.", "The magnetic order is undecided, since the lowest states are too close to rank with confidence. DFT often gives a metal weak moments that the real one lacks, so this one's may not be real."]}, "run_times": {"this_property": ["Our DFT code, r²SCAN single point with density of states, 4 runs (10 atoms, 1,792-point k-mesh for the density of states, spin-polarised): from 85 s (324 k-points) to 2.5 min (1,014 k-points) on 16 vCPUs (AMD EPYC), summing to 8.1 min.", "Of these, the runs added for the analysis of the shells (methods run: r²SCAN) used 63 vCPU-minutes.", "Of these, the runs added for the analysis of the Fermi level (methods run: r²SCAN) used 67 vCPU-minutes.", "A calculation may also rest on runs that weren't added for it."]}}